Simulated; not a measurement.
{"formula": "C11H11AgN2O3S", "space_group": "P-1", "property": "orbital make-up of the electronic states", "method": {"name": "r²SCAN+rVV10, with Löwdin's projections of the states", "program": "our DFT code", "known_error": "In our tests on 61 crystals, our DFT code and VASP agreed within 0.05 eV on a centre and 1 point on a share nine times in ten, but another choice of orbitals often changes a share by 10 to 60% of itself, and typically moves a centre by 0.1 eV, or by 0.3 for an early metal's d and 0.7 for a metal's p."}, "notes": ["Our DFT code projects the states on free atoms' orbitals, made orthogonal by Löwdin's method, and our own script averages over energy, so counts and shares are approximate.", "A shell's centre is the mean energy of the middle 80% of its filled states, over all its element's atoms, and its marks are the means around their 10% and 90% points. Its count includes its share of the bonds, so a formally empty shell has one too.", "What a shell has below the lowest energy that is counted, as in the 2s bands of N, O and F, is left out, so its count can be short.", "Energies are from the valence-band top, and states are counted down to −12 eV. A shell may have gaps between its marks, so its centre is a mean and needn't be a level. Weight in a distant band can pull a mark far out, and the centre too.", "The shares of the highest filled and the lowest empty state are means over any states that are degenerate with them. Those within 0.3 eV can differ, since a flatter band nearby can outweigh that state.", "The rest of the states lies in shells that aren't named, such as most elements' outer s, or in no orbital, as between the atoms. Most metals' empty p shells aren't projected on, so their neighbours' counts and shares take in part of that weight.", "The remaining notes are on the crystal's structure and ground state.", "r²SCAN+rVV10 puts Cu's and Ag's filled d levels too high, so such a compound's gap is typically 0.6 to 1.1 eV too narrow, and can close."], "values": {"filled_shells": {"Ag 4d": {"electrons_per_atom": 9.8, "centre_eV": -2.33, "lower_mark_eV": -3.9, "upper_mark_eV": -0.9}, "C 2p": {"electrons_per_atom": 2.7, "centre_eV": -5.3, "lower_mark_eV": -9.4, "upper_mark_eV": -1.7}, "O 2p": {"electrons_per_atom": 4.9, "centre_eV": -3.52, "lower_mark_eV": -7.1, "upper_mark_eV": -1.3}, "N 2p": {"electrons_per_atom": 3.2, "centre_eV": -5.45, "lower_mark_eV": -9.0, "upper_mark_eV": -2.3}, "H 1s": {"electrons_per_atom": 0.7, "centre_eV": -6.09, "lower_mark_eV": -9.7, "upper_mark_eV": -3.5}, "S 3p": {"electrons_per_atom": 1.4, "centre_eV": -6.94, "lower_mark_eV": -9.9, "upper_mark_eV": -4.7}}, "shares_within_0.3_eV_of_the_valence_band_top_percent": {"Ag 4d": 49, "N 2p": 17, "C 2p": 12, "O 2p": 5, "H 1s": 2, "the rest": 15}, "shares_within_0.3_eV_of_the_conduction_band_bottom_percent": {"N 2p": 53, "C 2p": 40, "Ag 4d": 1, "O 2p": 1, "the rest": 5}, "shares_of_the_highest_filled_state_percent": {"Ag 4d": 45, "N 2p": 18, "C 2p": 16, "H 1s": 3, "O 2p": 3, "the rest": 15}, "shares_of_the_lowest_empty_state_percent": {"N 2p": 52, "C 2p": 41, "O 2p": 1, "the rest": 6}}, "structure": {"cell": {"a": 7.074, "b": 7.975, "c": 11.399, "alpha": 82.15, "beta": 75.5, "gamma": 64.84}, "sites": [["Ag", "2i", 0.0227, 0.1187, 0.3788], ["C", "2i", 0.0065, 0.5998, 0.828], ["C", "2i", 0.0292, 0.5128, 0.2388], ["C", "2i", 0.1131, 0.1713, 0.0097], ["C", "2i", 0.1561, 0.2909, 0.0807], ["C", "2i", 0.2306, 0.516, 0.2163], ["C", "2i", 0.2985, 0.9768, 0.7027], ["C", "2i", 0.3565, 0.2962, 0.0591], ["C", "2i", 0.3412, 0.2356, 0.4445], ["C", "2i", 0.3945, 0.407, 0.1268], ["C", "2i", 0.4658, 0.7564, 0.5582], ["C", "2i", 0.4911, 0.9856, 0.6995], ["O", "2i", 0.1319, 0.6861, 0.4155], ["O", "2i", 0.2102, 0.8461, 0.2237], ["O", "2i", 0.4997, 0.5897, 0.2979], ["N", "2i", 0.2857, 0.8653, 0.6302], ["N", "2i", 0.3298, 0.1182, 0.3761], ["H", "2i", 0.0355, 0.7517, 1.0221], ["H", "2i", 0.1003, 0.4025, 0.6921], ["H", "2i", 0.2434, 0.1178, 0.9313], ["H", "2i", 0.1659, 0.5965, 0.8109], ["H", "2i", 0.1505, 0.0622, 0.7614], ["H", "2i", 0.0997, 0.0525, 0.0657], ["H", "2i", 0.1936, 0.3218, 0.5028], ["H", "2i", 0.4845, 0.2148, -0.0125], ["H", "2i", 0.4553, 0.6663, 0.4994], ["H", "2i", 0.4495, 0.5893, 0.8908], ["H", "2i", 0.5036, 0.0794, 0.7547], ["S", "2i", 0.2733, 0.6701, 0.2949]], "relaxed_in": "r²SCAN+rVV10", "starting_structure": "a measured one from the Crystallography Open Database"}, "ground_state": {"method": "r²SCAN+rVV10", "program": "our DFT code", "energy_above_hull_meV_per_atom": 245, "magnetic_order": "none"}, "notes_on_the_results": {"notes": ["The remaining notes are on the crystal's structure and ground state.", "Its volume ends 7% smaller than in the measured structure from which it began. The calculation leaves out thermal and zero-point expansion."]}, "run_times": {"this_property": ["Our DFT code, r²SCAN+rVV10 single point with density of states (58 atoms, 48 k-points, 360-point k-mesh for the density of states): 2.7 min on 16 vCPUs (AMD EPYC)."]}}